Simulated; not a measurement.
{"formula": "Y2CoIr3Si4", "space_group": "P-4m2", "property": "Mössbauer parameters", "of": {"nucleus": "193Ir"}, "method": {"name": "r²SCAN", "program": "dft", "known_error": "These runs use's own PAW data, which differ from the ground state's."}, "notes": ["Spin–orbit coupling is left out, which can move the gradients at and beside Ir. In our tests it moved some heavy elements' by next to nothing, and Bi's in Bi₂Se₃ by over half.", "Where the asymmetry is near 1, the signs and Vzz's axis say little.", "The remaining notes are on the crystal's structure and ground state.", "r²SCAN puts the magnetic metals Cr, Fe and Co too low in energy beside many of their compounds, so one that has been made can seem unstable, most of all where that element is among its competing phases."], "caution": "Some of these results are doubtful; see the notes after them.", "structure": {"cell": {"a": 4.051, "c": 9.853}, "sites": [["Y", "2g", 0, 0.5, 0.249], ["Co", "1a", 0, 0, 0], ["Ir", "1b", 0.5, 0.5, 0], ["Ir", "2g", 0, 0.5, 0.6316], ["Si", "1c", 0.5, 0.5, 0.5], ["Si", "1d", 0, 0, 0.5], ["Si", "2g", 0, 0.5, 0.8739]], "relaxed_in": "r²SCAN", "starting_structure": "a calculated one from the Alexandria database"}, "values": {"sites": {"Ir1": {"isomer_shift_mm_per_s": 0.57, "quadrupole_splitting_mm_per_s": 1.27, "Vzz_1e21_V_per_m2": 8.26, "asymmetry": 0, "Vzz_axis": "along c"}, "Ir2": {"isomer_shift_mm_per_s": 1.51, "quadrupole_splitting_mm_per_s": -0.3, "Vzz_1e21_V_per_m2": -1.73, "asymmetry": 0.82, "Vzz_axis": "along c (towards a neighbouring Si)"}}, "mean_isomer_shift_mm_per_s": 1.2}, "ground_state": {"method": "r²SCAN", "program": "dft", "energy_above_hull_meV_per_atom": 59, "magnetic_order": "none"}, "notes_on_the_results": {"notes": ["The parameters are for atoms at rest. Velocities are for the γ ray of 73 keV. The splitting has the sign of eQVzz, for the ground level's tabulated quadrupole moment Q of +751 mb (Stone, IAEA, INDC(NDS)-0833, 2021). A site's number counts its element's sites in the structure's order.", "At Ir2, a coarser mesh of k-points changes the quadrupole splitting by 0.03 mm/s.", "By Löwdin's projections in the DFT code, Ir1's d orbitals hold 8.12 electrons, and dxy + dx²−y² − (dxz + dyz)/2 − dz² is −0.15, with z along the axis of Vzz; Ir2's d orbitals hold 8.17 electrons, and dxy + dx²−y² − (dxz + dyz)/2 − dz² is 0.00, with z along the axis of Vzz. These counts move charge from anions to cations, so they compare only between sites with like neighbours, and to about 0.03 electron. A positive imbalance makes Vzz more positive, but uneven p orbitals, which aren't counted, often outweigh it.", "The isomer shift is against Ir metal, from the density at the nucleus by a straight line that is fitted to the measured shifts of 7 sites. So few sites make the known error itself unsure, and five of them are complex ions, which we calculated in salts of our own choice."]}, "run_times": {"this_property": ["r²SCAN single point with electric field gradients (10 atoms, 2,352 k-points): 74 s on 4 vCPUs (Intel Xeon).", "r²SCAN single point with electric field gradients on a coarser k-mesh as a check (10 atoms, 1,152 k-points): 36 s on 4 vCPUs (Intel Xeon).", "r²SCAN single point (10 atoms, 576 k-points): 34 s on 4 vCPUs (AMD EPYC).", "Together these used 9.6 vCPU-minutes."]}}